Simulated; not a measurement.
{"formula": "K2NaFeF6", "space_group": "Fm-3m", "property": "refractive index and optical absorption", "method": {"name": "r²SCAN+U by independent particles, moved to HSE06's gap, without excitons, local fields, phonons or spin–orbit coupling", "program": "dft", "known_error": "We have no test on magnets, and in our tests on 54 other crystals with direct gaps over 1.2 eV, it missed the refractive index measured below the gap by 3% on average."}, "notes": ["In a magnet one shift for all transitions is crude, and those within an ion's own shell, which colour many such crystals, are missing.", "The onsets share the error of HSE06's gap. In our tests on 44 magnetic insulators of 3d metals, HSE06 missed the measured gap, mostly an edge of absorption, by 0.7 eV on average, and was usually too wide.", "The remaining notes are on the crystal's structure and ground state.", "In our tests on five chlorides and bromides, the gap in r²SCAN with a U was up to 1.5 eV too narrow. We have tested no fluoride, whose gap may be several eV too narrow.", "r²SCAN+U can choose the wrong magnetic order, or give one to a crystal that really has none."], "values": {"refractive_index_at_long_wavelengths": 1.45, "electronic_permittivity": 2.1, "refractive_index_at_589_nm": 1.46, "abbe_number": 62, "onset_of_direct_absorption_at_1_per_μm_eV": 6.37, "onset_above_band_gap_eV": 1.07, "onset_of_direct_absorption_at_10_per_μm_eV": 6.58, "direct_absorption_at_589_nm_per_μm": 0, "efficiency_of_an_ideal_solar_cell_0.5_μm_thick_by_direct_absorption_percent": 0.0}, "structure": {"cell": {"a": 8.293}, "sites": [["K", "8c", 0.25, 0.25, 0.25], ["Na", "4a", 0, 0, 0], ["Fe", "4b", 0.5, 0.5, 0.5], ["F", "24e", 0.2666, 0, 0]], "relaxed_in": "r²SCAN+U (U = 2.5 eV on Fe)", "starting_structure": "a calculated one from the Materials Project"}, "ground_state": {"method": "r²SCAN+U", "program": "dft", "energy_above_hull_meV_per_atom": 0, "magnetic_order": "antiferromagnetic"}, "notes_on_the_results": {"notes": ["Every transition is moved up by 1.35 eV, which makes the least direct gap 5.30 eV, as in HSE06. That is also its band gap.", "The transition across r²SCAN+U's least direct gap is forbidden or nearly so: its Kane energy 2|p|²/m is under 0.01 eV. No transition at that point up to 3.0 eV higher has a mean Kane energy of 1 eV.", "Direct absorption that is under 1 per μm, but can still matter in a thick piece, begins at the least direct gap of 5.30 eV.", "Up to 12 eV, the mean ε₂, smoothed, has peaks of 2.2 at 6.8 eV, 1.7 at 7.8 eV and 2.7 at 9.2 eV."]}, "run_times": {"this_property": ["HSE06 single point (20 atoms, 32 k-points, spin-polarised): 26 s on 16 vCPUs (AMD EPYC).", "r²SCAN+U single point with independent-particle optics, 2 runs (20 atoms, 216 k-points, spin-polarised): 38 s (1 k-point for the optics, 45 empty bands) and 6.6 min (71 empty bands) on 16 vCPUs (AMD EPYC).", "Together these used 2.1 vCPU-hours."]}}